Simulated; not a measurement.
{"formula": "Ge3(PO4)F3", "space_group": "P1", "property": "Seebeck coefficient against doping and temperature", "of": {"carriers": "holes"}, "method": {"name": "Boltzmann equation at a constant relaxation time, on HSE06's bands with spin–orbit coupling, as our own script fitted them to its levels and r²SCAN's", "program": "The DFT code and BoltzTraP2 26.3.1", "known_error": "In our only tests with gaps over 1 eV in r²SCAN, on three oxides and TiCoSb, whose gaps reach 2.2 eV, it fell short of all 14 measured coefficients, typically by a third."}, "notes": ["BoltzTraP2 interpolated the bands from 386 k-points that symmetry leaves distinct, and misses further points near the edges by about 1 meV.", "Each mass is that of one parabolic band with as many holes and the same conductivity or Seebeck coefficient.", "The values without an axis are for grains of all orientations side by side. In so low a symmetry the axes are the conductivity's principal ones, which are found anew at each doping and temperature.", "While one sign of carrier conducts, the coefficient depends on how the relaxation time changes with energy, and not on its length. The second set of values has scattering in proportion to the density of states, which in doped crystals missed measurements by more, nearly always falling short, and sometimes had the wrong sign.", "Doping only moves the Fermi level in the static crystal's bands, which is crude at 10²¹ per cm³. Phonon drag and polarons are left out, and whether the crystal can be so doped or so heated isn't calculated.", "The remaining notes are on the crystal's structure and ground state.", "The gap in r²SCAN is typically 20 to 30% too narrow, by our tests."], "values": {"net_doping_per_cm3": [1e+18, 1e+19, 1e+20, 1e+21], "seebeck_coefficient_microvolt_per_K": {"300 K": [601, 404, 217, 99], "600 K": [722, 524, 329, 157], "900 K": [773, 575, 378, 187]}, "seebeck_coefficient_with_scattering_by_density_of_states_microvolt_per_K": {"300 K": [530, 334, 148, 10], "600 K": [632, 434, 240, 78], "900 K": [700, 502, 306, 130]}, "seebeck_coefficient_by_axis_microvolt_per_K": {"best conducting": {"300 K": [605, 408, 223, 112], "600 K": [736, 538, 344, 170], "900 K": [784, 586, 388, 195]}, "second": {"300 K": [599, 402, 214, 86], "600 K": [706, 508, 313, 139], "900 K": [757, 558, 361, 172]}, "third": {"300 K": [588, 391, 203, 78], "600 K": [701, 503, 309, 140], "900 K": [763, 565, 368, 182]}}, "conductivity_over_relaxation_time_1e18_per_ohm_m_s": {"300 K": [0.013, 0.13, 1.3, 10], "600 K": [0.01, 0.1, 1.0, 8.5], "900 K": [0.008, 0.08, 0.79, 7.1]}, "conductivity_over_relaxation_time_by_axis_1e18_per_ohm_m_s": {"best conducting": {"300 K": [0.02, 0.2, 1.9, 17], "600 K": [0.017, 0.17, 1.6, 15], "900 K": [0.014, 0.14, 1.4, 13]}, "second": {"300 K": [0.014, 0.14, 1.3, 9.6], "600 K": [0.0098, 0.098, 0.95, 7.5], "900 K": [0.0072, 0.072, 0.7, 6.0]}, "third": {"300 K": [0.0062, 0.062, 0.58, 3.8], "600 K": [0.0041, 0.041, 0.4, 3.0], "900 K": [0.003, 0.03, 0.29, 2.5]}}, "fermi_level_below_the_valence_band_top_eV": {"300 K": [-0.11, -0.05, 0.01, 0.12], "600 K": [-0.3, -0.18, -0.06, 0.09], "900 K": [-0.51, -0.34, -0.15, 0.04]}, "conductivity_mass_in_electron_masses": {"300 K": [2.1, 2.1, 2.2, 2.8], "600 K": [2.8, 2.8, 2.8, 3.3], "900 K": [3.5, 3.5, 3.6, 4.0]}, "seebeck_mass_in_electron_masses": {"300 K": [2.3, 2.3, 2.4, 3.6], "600 K": [2.9, 2.9, 3.0, 3.3], "900 K": [2.9, 2.9, 2.9, 2.9]}, "highest_power_factor_over_relaxation_time_1e10_W_per_m_K2_s": {"300 K": 10, "600 K": 21, "900 K": 25}, "doping_at_that_power_factor_per_cm3": {"300 K": 1e+21, "600 K": 1e+21, "900 K": 1e+21}, "seebeck_coefficient_at_that_power_factor_microvolt_per_K": {"300 K": 99, "600 K": 157, "900 K": 187}, "with_a_coefficient_of_at_least_100_microvolt_per_K": {"highest_power_factor_over_relaxation_time_1e10_W_per_m_K2_s": {"300 K": 9.9}, "doping_at_that_power_factor_per_cm3": {"300 K": 1e+21}, "seebeck_coefficient_at_that_power_factor_microvolt_per_K": {"300 K": 100}}, "gap_of_these_bands_eV": 5.32}, "structure": {"cell": {"a": 4.627, "b": 6.723, "c": 6.974, "alpha": 113.32, "beta": 104.54, "gamma": 102.8}, "sites": [["Ge", "1a", 0, 0, 0], ["Ge", "1a", 0.0282, 0.4004, 0.6579], ["Ge", "1a", 0.7546, 0.6844, 0.3038], ["P", "1a", 0.4542, -0.0046, 0.6108], ["O", "1a", 0.0994, 0.963, 0.5735], ["O", "1a", 0.452, 0.7864, 0.4091], ["O", "1a", 0.6095, 0.9958, 0.8335], ["O", "1a", 0.6145, 0.2248, 0.6187], ["F", "1a", 0.2047, 0.4423, 0.9386], ["F", "1a", 0.7595, 0.8798, 0.1527], ["F", "1a", 0.8923, 0.6815, 0.7875]], "relaxed_in": "r²SCAN", "starting_structure": "a calculated one from the Alexandria database"}, "ground_state": {"method": "r²SCAN", "program": "dft", "energy_above_hull_meV_per_atom": 16, "magnetic_order": "none"}, "notes_on_the_results": {"notes": ["The bands are r²SCAN's, corrected by a fit to HSE06's own levels at 49 k-points. Near the edges the fit misses a point that is left out of it by about 2 meV, on average.", "The bands have a gap of 5.32 eV, against a gap of 4.58 eV in r²SCAN with spin–orbit coupling.", "Within 0.3 eV of their top, the valence bands have maxima at Γ (one valley) and at the zone-boundary point k = (−0.5, 0.5, 0.5) (one valley, 0.13 eV lower). Here k is in the reciprocal axes of the conventional cell. Valleys with a barrier of under 15 meV between them count as one.", "The highest power factor is sought among the dopings of 10¹⁷ to 10²¹ per cm³ that give the coefficient the carriers' own sign, and leave the Fermi level within 0.5 eV of the gap. At 300, 600 and 900 K it is still rising at one of those limits. At 300 K its coefficient is under 100 μV/K in size, so the carriers' own conduction of heat would leave a poor thermoelectric."]}, "run_times": {"this_property": ["r²SCAN+SOC single point with band energies, 5 runs (11 atoms, 60 k-points): from 52 s (bands at 19 k-points) to 3.1 min (bands at 122 k-points) on 16 vCPUs (Intel Xeon), summing to 8.4 min.", "Gaussian-process model of a hybrid's correction to the bands, 3 runs: 3 s each on 4 vCPUs (AMD EPYC), summing to 9 s.", "HSE06+SOC single point with band energies, 2 runs (11 atoms, 36 k-points, light settings): 5.4 min (bands at 12 k-points) and 12 min (bands at 18 k-points) on 16 vCPUs (Intel Xeon).", "BoltzTraP2, band interpolation and Boltzmann transport (11 atoms, 12 bands, 386 irreducible k-points): 5 s on 4 vCPUs (AMD EPYC).", "BoltzTraP2, band interpolation and search for valleys (11 atoms, 12 bands, 386 irreducible k-points): 2 s on 4 vCPUs (AMD EPYC).", "Together these used 6.8 vCPU-hours."]}}